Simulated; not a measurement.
{"formula": "Cr8N", "space_group": "P4_2/mnm", "property": "electric field gradients and quadrupole couplings", "method": {"name": "r²SCAN", "program": "dft", "known_error": "In our tests on 74 crystals, none a known magnet or with a U, 83 quadrupole couplings lay typically 10% from the measured ones, but small ones can be far off, and in four salts with nearly degenerate d orbitals Fe's Mössbauer splittings were mostly 1.6 to 3 times too large."}, "notes": ["The gradients are for atoms at rest. Vzz is the tensor's principal value of largest size. A coupling is the size of eQVzz/h, for the isotope's tabulated quadrupole moment Q (Stone, IAEA, INDC(NDS)-0833, 2021). A site's number counts its element's sites in the structure's order.", "The gradients are those of the magnetic state, whose order, uneven filling of the orbitals or slight distortion can give a site a gradient or an asymmetry that the structure's symmetry forbids. Where it makes a site's atoms differ, the largest is given. An NQR line leaves out the hyperfine field of that order, which would split it.", "The remaining notes are on the crystal's structure and ground state.", "r²SCAN can give a metal moments that are too large, or that the real one lacks, and can choose the wrong order.", "r²SCAN puts the magnetic metals Cr, Fe and Co too low in energy beside many of their compounds, so this crystal's energy above the hull may be too high."], "caution": "Some of these results are doubtful; see the notes after them.", "values": {"sites": {"Cr1": {"Vzz_1e21_V_per_m2": -3.63, "asymmetry": 0.29, "isotope": "53Cr", "quadrupole_coupling_size_MHz": 13.1, "highest_NQR_line_MHz": 6.67}, "Cr2": {"Vzz_1e21_V_per_m2": -1.48, "asymmetry": 0.53, "isotope": "53Cr", "quadrupole_coupling_size_MHz": 5.37, "highest_NQR_line_MHz": 2.81}, "Cr3": {"Vzz_1e21_V_per_m2": -1.12, "asymmetry": 0.13, "isotope": "53Cr", "quadrupole_coupling_size_MHz": 4.05, "highest_NQR_line_MHz": 2.03}, "N": {"Vzz_1e21_V_per_m2": -1.95, "asymmetry": 0.36, "Vzz_axis": "at right angles to c (towards a neighbouring Cr)", "isotope": "14N", "quadrupole_coupling_size_MHz": 0.964, "highest_NQR_line_MHz": 0.81}}}, "structure": {"cell": {"a": 8.621, "c": 2.947}, "sites": [["Cr", "4f", 0.1583, 0.1583, 0], ["Cr", "4f", 0.3903, 0.3903, 0], ["Cr", "8i", 0.1143, 0.6303, 0], ["N", "2a", 0, 0, 0]], "relaxed_in": "r²SCAN", "starting_structure": "a guess, made by putting other elements into another crystal's structure, and relaxing or resizing it with learned potentials"}, "ground_state": {"method": "r²SCAN", "program": "dft", "energy_above_hull_meV_per_atom": 104, "magnetic_order": "antiferromagnetic"}, "notes_on_the_results": {"notes": ["By Löwdin's projections, N's p orbital along the axis of Vzz holds 1.45 electrons, and the two across it 1.40 each on average. These counts move charge from anions to cations, so they compare only between sites with like neighbours, and to about 0.03 electron. In our tests an imbalance of under 0.2 electron followed the gradient poorly.", "At Cr1, Cr2 and Cr3, a coarser mesh of k-points may change the gradient by up to a quarter, or by 0.04 × 10²¹ V/m² where it is small."]}, "run_times": {"this_property": ["r²SCAN single point with electric field gradients, 2 runs (18 atoms, spin-polarised): 78 s (384 k-points) and 2.3 min (832 k-points) on 16 vCPUs (AMD EPYC).", "r²SCAN single point (18 atoms, 384 k-points, spin-polarised): 92 s on 16 vCPUs (AMD EPYC).", "Together these used 83 vCPU-minutes."]}}